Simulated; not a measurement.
{"formula": "Na2TbAcSe4", "space_group": "P2/m", "property": "refractive index and optical absorption", "method": {"name": "r²SCAN+rVV10 by independent particles, moved to HSE06's gap, without excitons, local fields, phonons or spin–orbit coupling", "program": "our DFT code", "known_error": "We have no test with 4f electrons held in the core, and in our tests on 54 other crystals with direct gaps over 1.2 eV, it missed the refractive index measured below the gap by 3% on average."}, "notes": ["The 4f electrons of Tb are held in the core, so every transition from or to them is missing, and the real crystal can absorb light below these onsets.", "The onsets share the error of HSE06's gap. In our tests on six semiconductors with 4f electrons in the core, HSE06's gap was narrower than the measured one, mostly an edge of absorption, by 0.35 eV on average and by up to 0.6.", "The remaining notes are on the crystal's structure and ground state.", "Tb is calculated as trivalent, with its 4f electrons held in the core, so their moment and levels are left out. Its PAW file is pslibrary's, regenerated with an added f projector that was set by agreement with VASP.", "The gap in r²SCAN+rVV10 is usually too narrow, but the 4f levels that are left out, above all Pr's and Tb's, can really lie inside a wide gap, and make the real one narrower still.", "With spin–orbit coupling a gap in r²SCAN+rVV10 is usually too narrow, so it needn't be nearer the real one than the gap without.", "The ground state's values with spin–orbit coupling are our DFT code's without it, plus the changes that VASP finds in r²SCAN, since our DFT code can't add it with our PAW files that hold 4f electrons in the core."], "caution": "The crystal's structure or ground state is in some doubt; see the notes after the results.", "structure": {"cell": {"a": 7.318, "b": 4.3, "c": 7.478, "beta": 109.85}, "sites": [["Na", "1a", 0, 0, 0], ["Na", "1f", 0, 0.5, 0.5], ["Tb", "1e", 0.5, 0.5, 0], ["Ac", "1g", 0.5, 0, 0.5], ["Se", "2m", 0.2636, 0, 0.77], ["Se", "2n", 0.2551, 0.5, 0.2334]], "relaxed_in": "r²SCAN+rVV10", "starting_structure": "a calculated one from the Alexandria database"}, "values": {"refractive_index_at_long_wavelengths": 2.33, "electronic_permittivity": 5.42, "refractive_index_at_589_nm": 2.48, "refractive_index_at_589_nm_by_polarisation": {"perpendicular to the bc plane": 2.38, "along b": 2.52, "along c": 2.53}, "birefringence_at_long_wavelengths": 0.12, "birefringence_at_589_nm": 0.157, "abbe_number": 11, "onset_of_direct_absorption_at_1_per_μm_eV": 3.31, "onset_above_band_gap_eV": 0.51, "onset_of_direct_absorption_at_10_per_μm_eV": 3.51, "direct_absorption_at_589_nm_per_μm": 0, "efficiency_of_an_ideal_solar_cell_0.5_μm_thick_by_direct_absorption_percent": 2.1}, "ground_state": {"method": "r²SCAN+rVV10", "program": "our DFT code", "energy_above_hull_meV_per_atom": 23, "magnetic_order_without_4f_moments": "none"}, "notes_on_the_results": {"notes": ["Every transition is moved up by 0.44 eV, which makes the least direct gap 2.87 eV, as in HSE06. The band gap in HSE06 is 2.81 eV, and without phonons nothing is absorbed between the two.", "The transition across r²SCAN+rVV10's least direct gap, at Γ, is weak: its Kane energy 2|p|²/m is 0.03 eV, as a mean over polarisations. That is summed over the 2 transitions within about 0.03 eV of the lowest. The first transition at that point whose mean Kane energy is 1 eV or more lies 0.63 eV higher.", "Direct absorption that is under 1 per μm, but can still matter in a thick piece, begins at the least direct gap of 2.87 eV.", "Some polarisation reaches 1 per μm at 3.27 eV, and at 3.42 eV all of them do, a spread of 0.15 eV. The first polarisation lies along b and the last at 39° from a, 90° apart.", "Up to 10 eV, the mean ε₂, smoothed by 0.1 eV, has peaks of 7.1 at 4.2 eV and 9.4 at 6.8 eV.", "Sunlight (AM1.5G) offers 3.1 mA/cm² above the band gap of 2.81 eV, of which a film 500 nm thick on a mirror, with no reflection at its front, absorbs 0.9 by direct transitions. With only the radiative loss of a perfect absorber with that gap, a film's efficiency would be 2.1%.", "Spin–orbit coupling, which is left out, narrows the least direct gap by an estimated 0.15 eV, and may move the onsets by as much. The Abbe number would be lower, with the edge so near to blue light.", "The remaining notes are on the crystal's structure and ground state.", "The ground state's band edges weren't searched for again with spin–orbit coupling, so its gap with that may be too wide."]}, "run_times": {"this_property": ["Our DFT code, HSE06 single point with band energies (8 atoms, 48 k-points, bands at 6 k-points): 2.2 min on 16 vCPUs (AMD EPYC).", "Our DFT code, r²SCAN+rVV10 single point with independent-particle optics, 2 runs (8 atoms, 80 k-points): 21 s (1 k-point for the optics, 33 empty bands) and 4.5 min (57 empty bands, k·p interpolation between the k-points) on 4 vCPUs (AMD EPYC).", "Together these used 55 vCPU-minutes."]}}